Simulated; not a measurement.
{"formula": "LaB4", "space_group": "P4/mbm", "property": "relaxed structure and ground state", "method": {"name": "PBE", "program": "dft", "in_general": "The crystal is relaxed with density functional theory in a plane-wave PAW code, using PBE, a GGA functional, with spin. DFT starts from a learned potential's guess (PET-MAD or PET-OMat) where that lies near the starting structure, and from the starting structure too where the guess goes far. A few collinear magnetic orders are tried wherever a moment survives, and the relaxation keeps the starting symmetry unless such an order lowers it. All this is at 0 K, for perfectly ordered crystals, without zero-point energy, spin–orbit coupling, a Hubbard U or long-range dispersion forces."}, "values": {"volume_Å3_per_atom": 11.18, "density_g_per_cm3": 5.41, "formation_energy_eV_per_atom": -0.565, "band_gap_eV": 0.0, "magnetic_order": "none"}, "structure": {"cell": {"a": 7.311, "c": 4.183}, "sites": [["La", "4g", 0.184, 0.684, 0], ["B", "4e", 0, 0, 0.2059], ["B", "4h", 0.4114, 0.9114, 0.5], ["B", "8j", 0.0389, 0.1735, 0.5]], "relaxed_in": "PBE", "starting_structure": "a measured one from the Crystallography Open Database", "before_relaxation": {"space_group": "P4/mbm", "cell": {"a": 7.324, "c": 4.181}, "sites": [["La", "4g", 0.1834, 0.6834, 0], ["B", "4e", 0, 0, 0.2088], ["B", "4h", 0.4116, 0.9116, 0.5], ["B", "8j", 0.0394, 0.1743, 0.5]]}}, "measured": ["Measured at an unlisted temperature: a = 7.324 Å and c = 4.181 Å (Kato et al., Acta Crystallographica B, 1974; COD 2105437). The relaxed volume is 0.3% smaller. In the measured cell, the relaxed fractional coordinates put every atom within 0.02 Å of its measured place."], "notes_on_the_results": {"notes": ["Relaxed LaB₄: space group P4/mbm, 20 atoms in the primitive cell, 11.18 Å³ per atom, 5.41 g/cm³", "Neighbours: La has 18 B at 2.81 to 3.15 Å and 5 La (4 at 3.78 and 1 at 3.80 Å). B1 has 5 B (1 at 1.72 and 4 at 1.79 Å) and 4 La at 2.81 Å. B2 has 3 B (2 at 1.78 and 1 at 1.83 Å) and 6 La (4 at 2.97 and 2 at 3.15 Å). B3 has 5 B (1 at 1.78, 2 at 1.79 and 2 at 1.84 Å) and 4 La (2 at 2.85 and 2 at 2.91 Å).", "Formation energy: −0.565 eV per atom, from double hcp La (space group P6_3/mmc) and α-rhombohedral B (space group R-3m).", "Magnetism: no moments survive from a start with parallel spins.", "Band gap (PBE): none, as the valence and conduction bands overlap, by at least 0.58 eV. The density of states at the Fermi level, averaged over about 0.1 eV, is 0.12 per eV per atom."]}, "run_times": {"this_calculation": ["PBE single point, 4 runs (20 atoms): from 6 s (160 k-points, light settings) to 11 s (160 k-points, spin-polarised, light settings) on 4 vCPUs, summing to 36 s.", "PBE relaxation (20 atoms, 160 k-points, 6 steps): 5 s on 16 vCPUs (AMD EPYC).", "PBE single point with band energies, 2 runs (20 atoms, 192 k-points): 9 s (bands at 128 k-points) and 16 s (bands at 323 k-points) on 16 vCPUs (AMD EPYC).", "PBE single point with band energies, 2 runs (20 atoms, 192 k-points): 11 s (bands at 15 k-points) and 15 s (bands at 17 k-points) on 4 vCPUs (AMD EPYC).", "Together these used 12 vCPU-minutes."]}}